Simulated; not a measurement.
{"fragment": "cyclo[C(CO)CHCHCHCH]", "formula": "C6H4O", "face": "Pt(111)", "about": "Part of a network of reactions for the thermal atomic layer deposition of Pt on itself. The slab was cut from the crystal at rev-vdW-DF2's lattice (a = 3.954 Å), and is 6.8 Å thick, with its lowest 50% of atoms held. In rev-vdW-DF2's tests of this slab with Cl, CO and an adatom, a finer k-mesh than the energies' moved an energy of adsorption by up to 0.02 eV (1.5%), a wider cell (where the site was the same) by 0.03 eV (1.7%), and more held layers by 0.04 eV (2.7%), where the percentages are of those energies' mean size.", "method": "Plane-wave PAW DFT. rev-vdW-DF2 made the structures and vibrations, from starts that learned potentials proposed, and r²SCAN+rVV10, optB88-vdW and RPBE are single points on those structures. optB88-vdW is close kin to rev-vdW-DF2, so their agreement shows little, and RPBE has no dispersion, so it binds large fragments too weakly. A star marks what is adsorbed. Each fragment is alone in its cell on a clean face, where a film that grows is crowded and rough. Energies are electronic, with no zero-point energy unless they say so. The slab is Pt76, with its lowest 38 atoms held, in a cell of 1.29 nm² by 22.5 Å, with a dipole correction. Its k-mesh is 2×2 shifted for structures and 3×3 shifted for energies, which are extrapolated from a Gaussian smearing of 0.2 eV. Each energy had a search for lower electronic states. rev-vdW-DF2's also tested for a magnet, and the other methods have spin only where it found one. Free molecules and solids were relaxed in rev-vdW-DF2 too, in cells and meshes of their own, and each method has one cutoff for them and the slab. Atoms count as bonded within 1.22 times the sum of their covalent radii plus 0.1 Å, and hollows of different stacking aren't told apart. Wavenumbers are with the slab held still, so by the reduced mass the stretch of a bond to one of its atoms is too low, by up to about half where that atom is much the lighter.", "search": "The learned potential PET-MAD relaxed 112 starts, which were made by docking it at random sites. It then tried 96 changes to the lowest. Another learned potential relaxed 144 more starts. DFT relaxed 2 of the proposed structures.", "known_errors": ["Against 9 binding energies of H, O and small molecules on Ru, Rh and Ir, derived from measurements, the mean absolute error was 0.33 eV (29% of the mean size) in rev-vdW-DF2, 0.49 (43%) in r²SCAN+rVV10, 0.33 (29%) in optB88-vdW and 0.29 (25%) in RPBE. In rev-vdW-DF2, all of them were too strong. RPBE's error is mostly that of NH₃ and two alkanes, which it binds too weakly or not at all. In rev-vdW-DF2, 7 differences between them of over 0.2 eV (0.61 on average) were 25% off, and 100% had the right sign. So rev-vdW-DF2 missed our pass mark (0.2 eV and 25%, with differences under 50% off and 85% right in sign). Trends between faces are barely tested. No measured case had a halogen, a precursor or a large ligand, or was on Mo or a compound.", "A random 75 early fragments were searched again, about three times as hard and from another seed. In rev-vdW-DF2 that found a state over 0.1 eV lower (3% of a mean formation energy) in 6 of them, by at most 0.8 eV. The larger ones among them had had about 50 to 65 starts on PET-MAD, where later ones have 112."], "first_starts_that_became_something_else_on_PET-MAD": {"cyclo[C(CO)CCHCHCH]* + H*": 8, "cyclo[C(CO)CHCCHCH]* + H*": 2}, "adsorption_energy_eV": {"reaction": "cyclo[C(CO)CHCHCHCH](g) → cyclo[C(CO)CHCHCHCH]*", "rev-vdW-DF2": -3.21, "r²SCAN+rVV10": -3.76, "optB88-vdW": -3.01, "RPBE": -1.4, "range": "2.36 eV, 83% of their mean size (0.75 eV without RPBE)", "signs": "agree"}, "formation_energy_eV": {"reaction": "H2O(g) + 6 CH4(g) → cyclo[C(CO)CHCHCHCH]* + 11 H2(g)", "rev-vdW-DF2": 5.97, "r²SCAN+rVV10": 6.58, "optB88-vdW": 6.05, "RPBE": 8.37, "range": "2.40 eV, 36% of their mean size (0.61 eV without RPBE)", "signs": "agree"}, "desorption": {"about": "Whole, by detailed balance with an ideal gas, assuming that every collision sticks with no barrier, on 15 sites a nm². It may react sooner. The adsorbate's atoms vibrate harmonically on a rigid slab, with imaginary modes and those under 50 cm⁻¹ raised to that, which understates the entropy of what is loosely bound.", "°C": [200, 300, 400], "rev-vdW-DF2_zero_point_change_on_adsorbing_eV": 0.01, "free_energy_of_adsorption_at_10_Pa_eV": {"rev-vdW-DF2": [-1.73, -1.42, -1.11], "r²SCAN+rVV10": [-2.28, -1.97, -1.66], "optB88-vdW": [-1.53, -1.22, -0.91], "RPBE": [0.08, 0.39, 0.7]}, "log10_rate_constant_per_s": {"rev-vdW-DF2": [-14.5, -8.6, -4.4], "r²SCAN+rVV10": [-20.4, -13.4, -8.6], "optB88-vdW": [-12.4, -6.9, -3.0], "RPBE": [4.7, 7.3, 9.1], "range": [25.1, 20.7, 17.7], "range_without_RPBE": [8.0, 6.5, 5.6]}}, "in_rev-vdW-DF2": {"bonded": "C to 1 Pt (×6)", "bonds_to_the_slab_Å": {"C2–Pt(s)": [2.0], "C3–Pt(s)": [2.22], "C4–Pt(s)": [2.17], "C6–Pt(s)": [2.21], "C8–Pt(s)": [2.08], "C10–Pt(s)": [2.14]}, "own_bonds_Å": {"O1–C2": 1.2, "C2–C3": 1.51, "C3–C4": 1.44, "C4–C6": 1.48, "C6–C8": 1.51, "C3–C10": 1.48, "C8–C10": 1.51}, "bader_charge_e": 0.03, "bader_charges_e": {"O1": -1.04, "C2": 0.97, "C3": -0.05, "C4": -0.04, "C6": -0.04, "C8": -0.05, "C10": -0.04}, "work_function_eV": {"clean": 5.95, "with_it": 5.32}, "d_band_centre_of_the_bonded_atoms_when_clean_eV": -2.18, "largest_move_of_a_slab_atom_Å": 0.27, "wavenumbers_cm-1": "65 152 171 234 264 351 377 431 486 579 589 629 687 726 818 843 855 880 888 939 943 1000 1068 1165 1202 1237 1262 1330 1732 2999 3010 3032 3092", "poses_and_their_eV_above_it_on_the_structures_mesh": [["C to 1 Pt (×6)", 0.0], ["C to 1 Pt (×6)", 0.02]], "structure_Å": "O1 0.00 0.00 3.10; C2 0.43 -0.52 2.11; C3 1.54 -1.53 2.01; C4 2.96 -1.31 2.12; H5 3.41 -0.38 2.47; C6 3.67 -2.61 2.10; H7 4.49 -2.78 2.80; C8 2.59 -3.66 1.99; H9 2.69 -4.55 2.63; C10 1.23 -2.98 1.99; H11 0.47 -3.36 2.69; Pt(s) -0.20 -0.24 0.23; Pt(s) 2.44 -1.22 0.01; Pt(s) 4.88 -2.54 0.25; Pt(s) 2.75 -4.29 0.01; Pt(s) 0.22 -3.14 0.11"}, "run_times": ["a search for a fragment's poses with the learned potential PET-MAD (87 atoms): 636 s on 16 vCPUs (AMD EPYC).", "relaxations with a learned potential, and not DFT (87 atoms): 25 s on one shared H100.", "rev-vdW-DF2 relaxation of a slab, 3 runs (76 to 87 atoms): 85 to 245 s each on 16 vCPUs (Intel Xeon).", "rev-vdW-DF2 single point on a slab, with a search for lower electronic states, 3 runs (76 to 87 atoms): 46 to 483 s each on 16 vCPUs (AMD EPYC, Intel Xeon).", "r²SCAN+rVV10 single point on a slab, with a search for lower electronic states, 2 runs (76 to 87 atoms): 208 to 653 s each on 16 vCPUs (AMD EPYC, Intel Xeon).", "optB88-vdW single point on a slab, with a search for lower electronic states, 2 runs (76 to 87 atoms): 71 to 87 s each on 16 vCPUs (AMD EPYC).", "RPBE single point on a slab, with a search for lower electronic states, 2 runs (76 to 87 atoms): 78 to 132 s each on 16 vCPUs (AMD EPYC, Intel Xeon).", "rev-vdW-DF2 force constants of an adsorbate by finite differences in the DFT code, 2 runs (87 atoms): 581 to 774 s each on 16 vCPUs (AMD EPYC)."]}